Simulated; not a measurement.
{"compound": "Sr(thd)2(thf)4", "formula": "C38H70O8Sr", "g_per_mol": 742.6, "ligands_with_charges_guessed_from_their_bond_lengths": {"thd": "CC(C)(C)C(=O)C=C([O-])C(C)(C)C, bound by 2 O", "thf": "C1CCOC1, bound by 1 O"}, "crystal": "The start is a measured structure (at 173 K, Witold Paw et al., 2000, doi:10.1021/ic990641z; COD 4320903). As it's used here, it's in C2/c and is made of molecules, with 2 C38H70O8Sr in a primitive cell.", "method": "Plane-wave PAW DFT in VASP 6.6.1, at 520 eV, without spin–orbit coupling. rev-vdW-DF2 relaxed the crystal, with its cell and in its starting symmetry unless a mode at Γ proved clearly unstable, and the free molecule. r²SCAN-D4, r²SCAN+rVV10 and, in all but the dearest crystals, PBE0-D4 are single points on those structures. The compound is taken to stay this crystal and to evaporate whole: melting, other crystal forms, the loss of a ligand and decomposition weren't calculated, so a value doesn't show that it can be sublimed. Each molecule is in a cube that keeps it over 9 Å from its images, with a dipole correction. The crystal's k-mesh is 2×2×1 for its energies, in a primitive cell of 9.5×13.3×17.7 Å, and repeats over at least 10.5 Å for its relaxation. PBE0's exact exchange is cut off at 7 Å in both phases. No larger or smaller molecule was tried in the vapour. Its vibrations weren't calculated, so it has no vapour pressure, and the crystal's stability is untested.", "known_errors": ["In a check against measurements, rev-vdW-DF2 met our marks for enthalpies and temperatures, but missed our mark for changes between like compounds. They're mostly halides, carbonyls, cyclopentadienyls and β-diketonates, with no amide or alkoxide. Some vibrations, single points and gases' shapes were redone after its first scores.", "On 69 measured crystals the enthalpy's mean error was 13% in rev-vdW-DF2, 13% in r²SCAN-D4, 19% in r²SCAN+rVV10 and 11% in PBE0-D4, with biases of +8%, +3%, +17% and +3%. Part of that is the measurements', as two of one compound differ by 13% on average, in the 39 that have several. In rev-vdW-DF2 the change between 92 like pairs was off by 14 kJ/mol (81% of its mean size), with the right sign in 40 of the 53 changes of 10 kJ/mol or more.", "On 29, the kelvins at which a measured pressure is reached were off by 8%, 12%, 8% and 12%, in that order of methods, and the pressures by a mean 1.0, 1.6, 1.0 and 1.7 powers of ten. For the 16 metal-organics, hypothetical packings included, log10 of the calculated pressure over the measured one averaged +1.2, +1.9, +0.1 and +2.4, and 9 M(acac)3's entropies of sublimation were 12 to 20% too high, which r²SCAN+rVV10's high enthalpies offset.", "Hypothetical packings were off by 24% in 25 enthalpies and 15% in 6 temperatures, in rev-vdW-DF2. The worst temperature, ZrBr4's, was off by -44%.", "A second DFT program, our DFT code, repeated 44 early crystals' static energies on the same structures. It differed by a mean 1.5% in r²SCAN+rVV10, but was always lower in rev-vdW-DF2: by 4 to 7% for compounds with carbon, and by up to 18% for halides.", "In small crystals, 680 eV (six tested) or finer grids (five) moved the static energies by 0.6% at most. Another 3 Å on the least vacuum and the mesh's least repeat (eleven) moved them by up to 0.3%, or 2% in SbI3. A larger cell for the vibrations moved six crystals' entropies by up to 1.6%, and their lowest optical modes by up to 7%, but in 39 whose first cell had forces of over 0.04 eV/Å it moved the entropy by up to 6%, and in 17 of those a low mode by 10 to 58%. ", "For a random 30 early molecules of over 35 atoms, a longer search of the gas's shapes, from another seed, gained at most 0.6 kJ/mol (0.3% of the static energy). "], "spin": {"net_unpaired_electrons": "0", "about": "No other spin of the crystal's own molecule was calculated."}, "sublimation": [{"change": "Sr(thd)2(thf)4, crystal → Sr(thd)2(thf)4, gas", "static_energy_kJ_per_mol": {"rev-vdW-DF2": 202.9, "r²SCAN-D4": 175.3, "r²SCAN+rVV10": 210.1, "PBE0-D4": 161.9, "range": "48.2 kJ/mol, 26% of their mean size"}, "enthalpy_at_298_K_kJ_per_mol_guessed_as_2RT_less": {"rev-vdW-DF2": 197.9, "r²SCAN-D4": 170.4, "r²SCAN+rVV10": 205.1, "PBE0-D4": 157.0, "range": "48.1 kJ/mol, 26% of their mean size"}}], "parts_of_the_first_static_energy_kJ_per_mol": {"parting_the_rigid_molecules_in_rev-vdW-DF2": 214.0, "their_relaxing_in_the_gas_in_rev-vdW-DF2": -11.1, "the_D4_term_of_r²SCAN-D4": 127.4, "the_D4_term_of_PBE0-D4": 196.1}, "in_rev-vdW-DF2": {"mean_bonds_Å": {"measured": {"Sr–O": 2.589}, "relaxed_crystal": {"Sr–O": 2.595}, "gas": {"Sr–O": 2.591}}, "crystal": {"density_g_per_cm3": 1.237, "short_contacts_between_molecules_Å": {"C···H": 2.79, "H···H": 2.25, "C···C": 3.57}, "space_group": "C2/c", "hall_symbol": "-C 2yc", "cell_Å_and_degrees": [24.858, 9.492, 19.591, 90.0, 120.403, 90.0], "fractional_sites": "Sr 0.0000 0.0088 0.7500; O 0.1122 0.0580 0.7891; O 0.0707 0.9556 0.8939; O 0.9977 0.2407 0.6726; O 0.0425 0.7710 0.7198; C 0.1751 0.0075 0.9270; C 0.1650 0.0539 0.8527; C 0.1290 0.9592 0.9434; C 0.2047 0.2278 0.7921; C 0.2808 0.1314 0.9251; C 0.2362 0.9735 0.8062; C 0.7192 0.4107 0.0867; C 0.6148 0.4931 0.0597; C 0.6271 0.2503 0.0183; C 0.0222 0.2273 0.6195; C 0.9401 0.3205 0.6324; C 0.0899 0.6950 0.7877; C 0.0658 0.7857 0.6658; C 0.9853 0.3314 0.5512; C 0.9511 0.4244 0.5814; C 0.1110 0.5810 0.7516; C 0.1085 0.6572 0.6803; C 0.2222 0.0976 0.8456; C 0.6489 0.4043 0.0276; H 0.2229 0.0074 0.9759; H 0.1915 0.3163 0.8170; H 0.1649 0.2051 0.7329; H 0.2445 0.2616 0.7860; H 0.2725 0.2163 0.9572; H 0.3184 0.1666 0.9147; H 0.2984 0.0385 0.9641; H 0.1953 0.9503 0.7478; H 0.2481 0.8777 0.8429; H 0.2758 0.9988 0.7979; H 0.7286 0.3727 0.1450; H 0.7369 0.5195 0.0947; H 0.7459 0.3440 0.0682; H 0.5641 0.4914 0.0182; H 0.6309 0.6036 0.0684; H 0.6243 0.4515 0.1173; H 0.6371 0.2065 0.0758; H 0.0767 0.7428 0.9760; H 0.1516 0.6848 0.9959; H 0.0165 0.1174 0.5986; H 0.0723 0.2520 0.6544; H 0.9333 0.3680 0.6787; H 0.9006 0.2491 0.5958; H 0.0679 0.6567 0.8208; H 0.1286 0.7673 0.8259; H 0.0921 0.8854 0.6791; H 0.0248 0.7918 0.6059; H 0.0158 0.3915 0.5363; H 0.9511 0.2742 0.4976; H 0.9075 0.4689 0.5333; H 0.9809 0.5121 0.6180; H 0.0782 0.4915 0.7315; H 0.1578 0.5407 0.7936; H 0.1553 0.6924 0.6946; H 0.0904 0.5880 0.6281"}, "gas": {"Sr(thd)2(thf)4": {"search": "The learned potential OrbMol-v2 relaxed 72 shaken starts, with any groups turned, and no other isomer tried. DFT relaxed the shape that it has in the crystal's start, and the potential's lowest. The second ended lower, by 1.2 kJ/mol.", "ligand_atoms_at_bonding_distance": "Sr has 8 O", "dipole_D": 0.9, "structure_Å": "Sr 0.070 0.201 -0.073; O 1.798 0.147 -1.915; O 1.530 -1.839 0.134; O -0.889 1.059 2.108; O -2.246 1.110 -0.410; O 0.351 2.755 -0.722; O 2.230 1.051 1.311; O -1.099 -1.050 -2.074; O -1.360 -1.830 0.858; C 2.941 -1.941 -1.784; C -3.142 1.732 1.705; C 2.637 -0.692 -2.376; C 2.368 -2.457 -0.596; C -2.016 1.486 2.524; C -3.199 1.551 0.300; C 4.283 0.938 -3.277; C 4.254 -1.346 -4.298; C 2.339 0.215 -4.691; C 3.059 -3.876 1.360; C 1.447 -4.746 -0.358; C 3.882 -4.545 -0.902; C -1.137 2.949 4.337; C -3.501 2.160 4.543; C -1.629 0.529 4.807; C -5.638 2.437 0.396; C -4.963 0.640 -1.208; C -4.113 2.988 -1.511; C 1.653 3.313 -1.013; C -0.340 3.767 0.039; C 2.240 1.053 2.755; C 3.564 0.660 0.884; C -0.722 -2.362 -2.538; C -1.452 -0.313 -3.262; C -2.792 -1.948 0.702; C -0.985 -2.388 2.148; C 2.033 4.175 0.210; C 0.715 4.280 1.018; C 3.066 -0.176 3.109; C 4.192 -0.121 2.058; C -1.731 -2.695 -3.651; C -2.264 -1.306 -4.102; C -3.136 -3.226 1.454; C -2.238 -3.092 2.694; C 3.385 -0.253 -3.665; C 2.719 -3.901 -0.140; C -2.100 1.782 4.047; C -4.493 1.912 -0.477; H 3.665 -2.567 -2.295; H -4.036 2.107 2.192; H 5.032 0.640 -2.525; H 3.679 1.758 -2.861; H 4.819 1.315 -4.164; H 5.072 -1.660 -3.632; H 4.711 -0.960 -5.224; H 3.660 -2.235 -4.563; H 1.695 0.992 -4.257; H 1.701 -0.626 -5.014; H 2.838 0.623 -5.585; H 3.177 -4.904 1.741; H 2.265 -3.374 1.929; H 4.005 -3.339 1.540; H 1.197 -4.809 -1.430; H 0.591 -4.300 0.171; H 1.601 -5.771 0.018; H 4.088 -5.544 -0.485; H 3.653 -4.676 -1.971; H 4.804 -3.949 -0.816; H -1.452 3.860 3.803; H -0.115 2.700 4.020; H -1.124 3.173 5.417; H -3.860 3.095 4.087; H -3.474 2.314 5.635; H -4.235 1.366 4.334; H -0.626 0.225 4.476; H -2.319 -0.314 4.639; H -1.596 0.731 5.890; H -5.359 3.365 0.921; H -5.954 1.695 1.146; H -6.511 2.664 -0.237; H -4.148 0.224 -1.818; H -5.818 0.871 -1.865; H -5.285 -0.131 -0.489; H -3.285 2.640 -2.145; H -3.794 3.918 -1.010; H -4.979 3.225 -2.152; H 1.574 3.930 -1.929; H 2.324 2.468 -1.209; H -1.210 3.296 0.511; H -0.681 4.567 -0.650; H 1.191 1.029 3.079; H 2.724 1.983 3.123; H 4.142 1.574 0.649; H 3.448 0.062 -0.028; H -0.755 -3.032 -1.668; H 0.315 -2.327 -2.925; H -0.525 -0.004 -3.782; H -2.003 0.577 -2.931; H -2.997 -1.963 -0.378; H -3.292 -1.070 1.152; H -0.644 -1.569 2.804; H -0.144 -3.073 1.967; H 2.822 3.697 0.806; H 2.398 5.163 -0.108; H 0.504 5.303 1.363; H 0.746 3.618 1.895; H 3.442 -0.160 4.143; H 2.452 -1.080 2.969; H 4.519 -1.123 1.749; H 5.068 0.413 2.456; H -2.551 -3.319 -3.265; H -1.251 -3.246 -4.472; H -2.129 -1.132 -5.180; H -3.336 -1.212 -3.878; H -2.849 -4.106 0.855; H -4.204 -3.304 1.702; H -2.736 -2.462 3.449; H -2.001 -4.058 3.164"}}}, "run_times": ["r²SCAN single point on a molecule, to choose its spin, in VASP (117 atoms): 196 s on 32 vCPUs (AMD EPYC).", "rev-vdW-DF2 relaxation of a crystal and its cell in VASP (234 atoms): 2,147 s on 32 vCPUs (AMD EPYC).", "single points on a crystal, up to r²SCAN+rVV10, in VASP (234 atoms): 857 s on 32 vCPUs (Intel Xeon).", "single points on a crystal, up to PBE0, in VASP (234 atoms): 7,634 s on 32 vCPUs (AMD EPYC).", "rev-vdW-DF2 single point on a molecule in its crystal's shape, in VASP (117 atoms): 361 s on 32 vCPUs (AMD EPYC).", "a search of a molecule's shapes, with the learned potential OrbMol-v2 (117 atoms): 1,786 s on 8 vCPUs (AMD EPYC).", "rev-vdW-DF2 relaxation of a molecule in VASP, 2 runs (117 atoms): 2,024 to 3,971 s each on 32 vCPUs (AMD EPYC, Intel Xeon).", "single points on a molecule, up to r²SCAN+rVV10, in VASP (117 atoms): 1,444 s on 32 vCPUs (AMD EPYC).", "single points on a molecule, up to PBE0, in VASP (117 atoms): 811 s on 32 vCPUs (AMD EPYC)."]}